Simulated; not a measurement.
{"formula": "SnGe2F8", "space_group": "C2/m", "property": "large polarons", "method": {"name": "r²SCAN+rVV10, by Fröhlich's model and Feynman's solution of it, from the band masses, the Born charges and the vibrations at Γ, with the response to a field in r²SCAN", "program": "dft", "known_error": "In our tests on six simple semiconductors and halides, the electrons' coupling lay within 20% of the value that follows from measurements in five (listed by Devreese, arXiv:cond-mat/0004497) and was half of it in CuCl (whose measured phonon we took from memory), and holes, edges of d or f bands and compounds of Pb, Bi or Po weren't tested."}, "notes": ["Spin–orbit coupling is left out. Where an edge is made of the levels of Sn, other than s levels, it can change that carrier's mass severalfold, and the other values change with the mass.", "Masses are in electron masses, at the polar phonons' energy from each band edge, and α is the Fröhlich coupling. The model leaves out short-range forces, which can trap a carrier whatever its α.", "Here k is in the reciprocal vectors of the cell that is given.", "The remaining notes are on the crystal's structure and ground state.", "The gap of a halide in r²SCAN+rVV10 is typically 25 to 35% too narrow, by our tests."], "structure": {"cell": {"a": 9.178, "b": 7.176, "c": 5.093, "beta": 104.31}, "sites": [["Sn", "2a", 0, 0, 0], ["Ge", "4i", 0.3565, 0, 0.7203], ["F", "4i", 0.1292, 0, 0.738], ["F", "4i", 0.3864, 0, 0.0905], ["F", "8j", 0.1273, 0.1941, 0.218]], "relaxed_in": "r²SCAN+rVV10", "starting_structure": "a calculated one from the Alexandria database"}, "values": {"electron_frohlich_coupling": null, "electron_polaron_binding_meV": null, "electron_polaron_mass_m_e": null, "hole_frohlich_coupling": 8.29, "hole_polaron_binding_meV": null, "hole_polaron_mass_m_e": null, "mean_longitudinal_polar_phonon_meV": 42}, "ground_state": {"method": "r²SCAN+rVV10", "program": "dft", "energy_above_hull_meV_per_atom": 88, "magnetic_order": "none"}, "notes_on_the_results": {"notes": ["ε∞ is 2.72 and ε₀ is 15.7, and 1/ε∞ − 1/ε₀, as a mean over directions, is 0.293. The longitudinal polar modes that screen most lie between 24 and 75 meV. One mean stands for them only roughly.", "Electrons, at the zone-boundary point k = (0.5, 0.5, 0): the conductivity mass is 1.1, and α uses ⟨√m⟩² = 2.1. Summed over the polar modes, α is 7.95, and with a mean phonon of 42 meV the length √(ħ/2mω) is 6.5 Å. The polaron is bound by 404 meV, and its mass is 230. With the band's anisotropy, the coupling adds to the polaron's mass, to first order, as α = 13.85 would in a round band. By direction and band, the masses run from about 0.48 to 390 or more, so one mass stands for them only roughly. The polaron's binding and mass are unsure, since so strongly coupled a carrier may well trap itself and hop, which a large polaron's model doesn't describe. None of these numbers for the electrons counts as a value, since in some directions their band turns back short of the energy at which its mass is fitted, so that the fitted masses jump from one direction to the next.", "Holes, at a point near k = (0.27, 0.5, −0.33): the conductivity mass is 2.4, and α uses ⟨√m⟩² = 2.3. Summed over the polar modes, α is 8.29, and with a mean phonon of 42 meV the length √(ħ/2mω) is 6.2 Å. The polaron is bound by 429 meV, and its mass is 110. With the band's anisotropy, the coupling adds to the polaron's mass, to first order, as α = 9.44 would in a round band. By direction and band, the masses run from about 1.2 to 6.8 or more, so one mass stands for them only roughly. The polaron's binding and mass count as no value, since so strongly coupled a carrier may well trap itself and hop, which a large polaron's model doesn't describe.", "Each band within 0.12 eV of an edge is calculated out to 0.4 Å⁻¹ from it, and interpolated smoothly between the calculated directions. The conductivity mass is from the carriers' mean squared speed in those bands, by Boltzmann's weights. Their kT is set to two fifths of the phonons' energy, so that a parabolic band's current would be carried at that energy.", "For the coupling and the range of masses, a band is taken as a parabola in each direction, which understates α and the polaron's mass where it flattens further out. Where it doesn't reach the phonons' energy, the parabola is fitted where it comes nearest to that, and is rough. In the coupling, a split-off band counts by its Boltzmann factor at 300 K, or is left out if it's over 0.04 eV away and flat in some direction. A polaron's mass is the conductivity mass times the factor that Feynman's whole solution gives for the ellipsoid that best fits its band."]}, "run_times": {"this_property": ["r²SCAN+rVV10 finite-difference Γ-point phonons with their ground state (11 atoms, 60 k-points): 53 s on 16 vCPUs (Intel Xeon).", "r²SCAN DFPT permittivity and Born charges with their ground state (11 atoms, 60 k-points, further k-points of its own for the field's response): 19 s on 16 vCPUs (AMD EPYC).", "r²SCAN+rVV10 single point with band energies, 2 runs (11 atoms, 60 k-points): 8 s (bands at 189 k-points) and 16 s (bands at 393 k-points) on 16 vCPUs (Intel Xeon).", "r²SCAN+rVV10 single point with band energies (11 atoms, 60 k-points, bands at 1 k-point): 10 s on 4 vCPUs (Intel Xeon).", "Together these used 26 vCPU-minutes."]}}